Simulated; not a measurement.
{"formula": "La4CuNiO8", "space_group": "C2/m", "property": "band gap", "method": {"name": "HSE06, without phonons or spin–orbit coupling", "program": "dft", "known_error": "In our tests on 44 magnetic insulators of 3d metals, HSE06 missed the measured gap, mostly an edge of absorption, by 0.7 eV on average, and was usually too wide."}, "notes": ["Whether the gap is direct is judged in the zone of the magnetic cell, which is twice as large as the crystal's primitive cell and folds its bands.", "Excitations within a partly filled d shell can absorb light far below this gap.", "The remaining notes are on the crystal's structure and ground state.", "r²SCAN binds monovalent Cu in oxides too weakly against divalent Cu and the metal, by about 0.1 eV for each Cu atom in our test against measurement. So it makes Cu₂O unstable against CuO and Cu, though the real one is stable.", "r²SCAN+U can choose the wrong magnetic order, or give one to a crystal that really has none."], "values": {"band_gap_eV": 2.74, "gap_type": "indirect", "least_direct_gap_eV": 3.16, "sizes_of_the_largest_moments_within_atomic_spheres_μB": {"Ni": 1.62, "Cu": 0.68}}, "structure": {"cell": {"a": 13.395, "b": 3.844, "c": 7.674, "beta": 106.21}, "sites": [["La", "4i", 0.359, 0, 0.6822], ["La", "4i", 0.3663, 0, 0.1873], ["Cu", "2a", 0, 0, 0], ["Ni", "2c", 0, 0, 0.5], ["O", "2b", 0, 0.5, 0], ["O", "2d", 0, 0.5, 0.5], ["O", "4i", 0.0068, 0, 0.758], ["O", "4i", 0.1735, 0, 0.5747], ["O", "4i", 0.189, 0, 0.1168]], "relaxed_in": "r²SCAN+U (U = 2.4 eV on Ni)", "starting_structure": "a calculated one from the Alexandria database"}, "ground_state": {"method": "r²SCAN+U", "program": "dft", "energy_above_hull_meV_per_atom": 27, "band_gap_eV": 1.58, "magnetic_order": "antiferromagnetic"}, "run_times": {"this_property": ["HSE06 single point with band energies (28 atoms, 18 k-points, bands at 7 k-points, spin-polarised): 77 s on 16 vCPUs (AMD EPYC)."]}}